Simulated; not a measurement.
{"formula": "Y2Mn3Al9", "space_group": "Cmcm", "property": "electric field gradients and quadrupole couplings", "method": {"name": "r²SCAN", "program": "dft", "known_error": "In our tests on 74 crystals, none a known magnet or with a U, 83 quadrupole couplings lay typically 10% from the measured ones, but small ones can be far off, and in four salts with nearly degenerate d orbitals Fe's Mössbauer splittings were mostly 1.6 to 3 times too large."}, "notes": ["The gradients are for atoms at rest. Vzz is the tensor's principal value of largest size. A coupling is the size of eQVzz/h, for the isotope's tabulated quadrupole moment Q (Stone, IAEA, INDC(NDS)-0833, 2021). A site's number counts its element's sites in the structure's order.", "The gradients are those of the magnetic state, whose order, uneven filling of the orbitals or slight distortion can give a site a gradient or an asymmetry that the structure's symmetry forbids. Where it makes a site's atoms differ, the largest is given. An NQR line leaves out the hyperfine field of that order, which would split it.", "The remaining notes are on the crystal's structure and ground state.", "r²SCAN can give a metal moments that are too large, or that the real one lacks, and can choose the wrong order."], "caution": "Some of these results are doubtful; see the notes after them.", "values": {"sites": {"Y": {"Vzz_1e21_V_per_m2": -1.39, "asymmetry": 0.2}, "Mn1": {"Vzz_1e21_V_per_m2": -2.68, "asymmetry": 0.11, "isotope": "55Mn", "quadrupole_coupling_size_MHz": 21.4, "highest_NQR_line_MHz": 6.41}, "Mn2": {"Vzz_1e21_V_per_m2": -2.13, "asymmetry": 0.9, "isotope": "55Mn", "quadrupole_coupling_size_MHz": 17.0, "highest_NQR_line_MHz": 4.57}, "Al1": {"Vzz_1e21_V_per_m2": -1.41, "asymmetry": 0.23, "Vzz_axis": "along c", "isotope": "27Al", "quadrupole_coupling_size_MHz": 4.99, "highest_NQR_line_MHz": 1.48}, "Al2": {"Vzz_1e21_V_per_m2": 3.22, "asymmetry": 0.11, "Vzz_axis": "at 83° to its shortest bond (to Mn)", "isotope": "27Al", "quadrupole_coupling_size_MHz": 11.4, "highest_NQR_line_MHz": 3.41}, "Al3": {"Vzz_1e21_V_per_m2": -1.41, "asymmetry": 0.43, "Vzz_axis": "along c", "isotope": "27Al", "quadrupole_coupling_size_MHz": 4.99, "highest_NQR_line_MHz": 1.45}, "Al4": {"Vzz_1e21_V_per_m2": 1.68, "asymmetry": 0.41, "Vzz_axis": "at 64° to its shortest bond (to Mn)", "isotope": "27Al", "quadrupole_coupling_size_MHz": 5.94, "highest_NQR_line_MHz": 1.73}}}, "structure": {"cell": {"a": 13.04, "b": 7.634, "c": 9.563}, "sites": [["Y", "8g", 0.1613, 0.1675, 0.25], ["Mn", "4a", 0, 0, 0], ["Mn", "8e", 0.325, 0, 0], ["Al", "4c", 0, 0.8692, 0.25], ["Al", "8f", 0, 0.3398, 0.0537], ["Al", "8g", 0.1059, 0.5547, 0.25], ["Al", "16h", 0.1643, 0.1714, 0.5773]], "relaxed_in": "r²SCAN", "starting_structure": "a guess, made by putting other elements into another crystal's structure, and relaxing or resizing it with learned potentials"}, "ground_state": {"method": "r²SCAN", "program": "dft", "energy_above_hull_meV_per_atom": 36, "magnetic_order": "ferromagnetic"}, "notes_on_the_results": {"notes": ["By Löwdin's projections, Al1's p orbital along the axis of Vzz holds 0.83 electrons, and the two across it 0.75 each on average; Al2's p orbital along the axis of Vzz holds 0.63 electrons, and the two across it 0.84 each on average; Al4's p orbital along the axis of Vzz holds 0.72 electrons, and the two across it 0.82 each on average. These counts move charge from anions to cations, so they compare only between sites with like neighbours, and to about 0.03 electron. In our tests such counts followed large changes of a gradient, but not always those of about 10%.", "At Y, Mn1 and Mn2, a coarser mesh of k-points may change the gradient by up to a quarter, or by 0.04 × 10²¹ V/m² where it is small.", "Where the asymmetry is near 1, Vzz's sign and axis say little."]}, "run_times": {"this_property": ["r²SCAN single point with electric field gradients, 2 runs (28 atoms, spin-polarised): 40 s (128 k-points) and 49 s (240 k-points) on 16 vCPUs (AMD EPYC).", "r²SCAN single point (28 atoms, 192 k-points, spin-polarised): 65 s on 16 vCPUs (AMD EPYC).", "Together these used 41 vCPU-minutes."]}}